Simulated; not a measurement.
{"formula": "SrMg2Ge", "space_group": "P4/nmm", "property": "electric field gradients and quadrupole couplings", "method": {"name": "r²SCAN", "program": "dft", "known_error": "In our tests on 74 crystals, 83 quadrupole couplings of various elements lay typically 10% from the measured ones, and within 25% four times in five, though small ones can be far off."}, "notes": ["The gradients are for atoms at rest. Vzz is the tensor's principal value of largest size. A coupling is the size of eQVzz/h, for the isotope's tabulated quadrupole moment Q (Stone, IAEA, INDC(NDS)-0833, 2021). A site's number counts its element's sites in the structure's order."], "caution": "Some of these results are doubtful; see the notes after them.", "values": {"sites": {"Sr": {"Vzz_1e21_V_per_m2": 4.49, "asymmetry": 0.0, "isotope": "87Sr", "quadrupole_coupling_size_MHz": 33.1, "highest_NQR_line_MHz": 5.52}, "Mg1": {"Vzz_1e21_V_per_m2": -0.25, "asymmetry": 0.0, "Vzz_axis": "along c", "isotope": "25Mg", "quadrupole_coupling_size_MHz": 1.19, "highest_NQR_line_MHz": 0.356}, "Mg2": {"Vzz_1e21_V_per_m2": -0.88, "asymmetry": 0.0, "Vzz_axis": "along c (towards a neighbouring Ge)", "isotope": "25Mg", "quadrupole_coupling_size_MHz": 4.21, "highest_NQR_line_MHz": 1.26}, "Ge": {"Vzz_1e21_V_per_m2": 7.12, "asymmetry": 0.0, "isotope": "73Ge", "quadrupole_coupling_size_MHz": 33.7, "highest_NQR_line_MHz": 5.62}}}, "structure": {"origin_choice": 2, "cell": {"a": 4.461, "c": 10.593}, "sites": [["Sr", "2c", 0.25, 0.25, 0.2518], ["Mg", "2a", 0.75, 0.25, 0], ["Mg", "2c", 0.25, 0.25, 0.5731], ["Ge", "2c", 0.25, 0.25, 0.8427]], "relaxed_in": "r²SCAN", "starting_structure": "a calculated one from the Alexandria database"}, "ground_state": {"method": "r²SCAN", "program": "dft", "energy_above_hull_meV_per_atom": 79, "magnetic_order": "none"}, "notes_on_the_results": {"notes": ["At Sr and Ge, a coarser mesh of k-points may change the gradient by up to a quarter, or by 0.04 × 10²¹ V/m² where it is small."]}, "run_times": {"this_property": ["r²SCAN single point with electric field gradients (8 atoms, 1,960 k-points): 11 s on 16 vCPUs (Intel Xeon).", "r²SCAN single point with electric field gradients (8 atoms, 864 k-points): 23 s on 4 vCPUs (Intel Xeon).", "Together these used 4.5 vCPU-minutes."]}}